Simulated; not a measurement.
{"formula": "Rb2AgLuF6", "space_group": "Fm-3m", "property": "relaxed structure and formation energy", "method": {"name": "r²SCAN", "program": "dft", "known_error": "On oxides and halides in our tests, it missed measured formation enthalpies by 0.07 eV per atom and volumes by 1% on average. Its competing phases and elements may have used any of our builds. Put on one zero, their energies agreed within 0.13 meV per atom in nine of ten, but about one magnetic run in fifty ended in another state."}, "notes": ["A learned potential took the relaxation's first steps, and DFT finished it. No distortion of lower symmetry was looked for, except any that an order of spins or orbitals brings, so the crystal may be unstable against one.", "The hull is built from a list of measured and predicted phases of these elements, in the same method. Most of those were relaxed by a learned potential and then loosely by DFT, which in a few left the potential's cell as it was.", "In our tests the cohesive energies of 22 transition metals missed by 0.4 eV per atom on average, and a compound carries its elements' errors in proportion.", "The formation energy is relative to bcc Rb, fcc Ag, hcp Lu (ferromagnetic in r²SCAN, unlike the real metal; the moments lower that metal by about 25 meV per Lu atom) and F₂ molecules.", "Our list of phases has no other structure of this formula, so none was compared.", "r²SCAN puts Cu's and Ag's filled d levels too high, so such a compound's gap is typically 1 to 2 eV too narrow, and can close."], "values": {"formation_energy_eV_per_atom": -3.169, "energy_above_hull_meV_per_atom": 33, "cohesive_energy_eV_per_atom": 4.57, "band_gap_eV": 3.29, "gap_is_direct": false, "least_direct_gap_eV": 3.55, "density_g_per_cm3": 5.12, "volume_Å3_per_atom": 18.41, "magnetic_order": "none", "dimensions_of_bonding": 3, "is_polar": false, "nearest_neighbours_Å": {"Lu–F": 2.12, "Ag–F": 2.4, "Rb–F": 3.2}, "neighbours": {"Rb": "12 F at 3.20 Å [RbF₁₂ cuboctahedron]", "Ag": "6 F at 2.40 Å [AgF₆ octahedron]", "Lu": "6 F at 2.12 Å [LuF₆ octahedron]", "F": "1 Lu at 2.12 Å, 1 Ag at 2.40 Å and 4 Rb at 3.20 Å"}, "shortest_distances_of_other_pairs_Å": {"Rb–Ag": 3.91, "Rb–Lu": 3.91}, "lowest_mixture_of_other_formulas": [{"formula": "Rb2LuF5", "space_group": "Pnma", "share_of_atoms": 0.72, "formation_energy_eV_per_atom": -3.712, "structure_is_by_analogy": true}, {"formula": "Ag5F4", "space_group": "C2/m", "share_of_atoms": 0.15, "formation_energy_eV_per_atom": -1.064, "structure_is_from": "our own calculations"}, {"formula": "RbAgF3", "space_group": "I4/mcm", "share_of_atoms": 0.083, "formation_energy_eV_per_atom": -2.067, "structure_is_from": "the Materials Project"}, {"formula": "RbLu3F10", "space_group": "Fm-3m", "share_of_atoms": 0.047, "formation_energy_eV_per_atom": -4.235, "structure_is_by_analogy": true}], "energy_above_that_mixture_meV_per_atom": 33}, "structure": {"cell": {"a": 9.03}, "sites": [["Rb", "8c", 0.25, 0.25, 0.25], ["Ag", "4a", 0, 0, 0], ["Lu", "4b", 0.5, 0.5, 0.5], ["F", "24e", 0.2658, 0, 0]], "relaxed_in": "r²SCAN", "before_relaxation": {"source": "a guess, made by putting other elements into another crystal's structure, and relaxing or resizing it with learned potentials", "space_group": "Fm-3m", "cell": {"a": 9.01}, "sites": [["Rb", "8c", 0.25, 0.25, 0.25], ["Ag", "4a", 0, 0, 0], ["Lu", "4b", 0.5, 0.5, 0.5], ["F", "24e", 0.2656, 0, 0]]}}, "notes_on_the_results": {"notes": ["Through its 6 F, Ag shares corners with 6 Lu. Through its 6 F, Lu shares corners with 6 Ag. That count leaves out Rb.", "The relaxed crystal is itself among the listed phases, one built by analogy with a form of Rb₂AgYF₆.", "No moments survive from a start with parallel spins.", "The band gap is indirect, from L to Γ. The least direct gap lies at Γ."]}, "run_times": {"relaxation_and_ground_state": ["The learned potential PET-MAD, first guess at the structure, which DFT may not use (10 atoms): 11 s on 4 vCPUs (AMD EPYC).", "r²SCAN single point, 2 runs (10 atoms): 8 s (6×6×6 k-mesh) and 13 s (4×4×4 k-mesh, spin-polarised) on 4 vCPUs (Intel Xeon).", "r²SCAN relaxation (10 atoms, 4×4×4 k-mesh, 4 steps): 16 s on 4 vCPUs (Intel Xeon).", "r²SCAN single point with band energies, 2 runs (10 atoms, 4×4×4 k-mesh): 8 s (bands at 12 k-points) and 10 s (bands at 32 k-points) on 4 vCPUs (Intel Xeon).", "Together these used 4.4 vCPU-minutes."]}}